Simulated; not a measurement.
{"material": "amorphous Al₆₈Ti₂₀Si₁₂ oxide", "nominal_atomic_percent": {"Al": 25.56, "O": 62.41, "Si": 4.51, "Ti": 7.52}, "how_its_cells_were_made": "The learned potential PET-MAD-S 1.6 cooled 6 melts of about 102 atoms (starting temperature 2900 to 3400 K) at 64 to 75 K/ps, with its pressure corrected to DFT's, to 45% of their starting temperature, and then to 300 K in a few ps. VASP, in r²SCAN+rVV10 without spin, then relaxed each glass's atoms and volume at 0 K. Springs kept the hot anions from pairing. So fast a quench leaves more disorder than a real glass has, and the composition may really crystallise or unmix.", "cells": 6, "density": {"method": "The volume that VASP's r²SCAN+rVV10 gave after the learned potential's quench.", "known_error": "It was 4% from the measured density (root mean square) in 45 oxide glasses and dense films.", "g_per_cm3": 3.26}, "thermal_conductivity": {"method": "Calculated by the harmonic theory of Allen and Feldman, in r²SCAN+rVV10 without spin, by our plane-wave PAW DFT code. That relaxed each cell's atoms again at its volume, to 0.003 eV/Å, and found its force constants by perturbation theory, at 500 eV and Γ. They were interpolated to 4×4×4 wavevectors, with the long-ranged forces of the Born charges. A mode's diffusivity sums its couplings to the others by the heat flux, and we gave that sum's delta function a Gaussian's standard deviation of 1.4 to 1.5 meV, which is four spacings of the lower half of the modes. The modes have Bose–Einstein statistics, and the structure is frozen at every temperature. Anharmonicity, the long free paths of sound waves, any electrons' heat and a film's interfaces are left out.", "known_error": "It usually reads low, and it failed its check on films. For about 55 bulk oxide glasses at room temperature, it gave a median 0.8 of the measured value, and 0.65 to 1.1 for eight in ten. About a quarter of those were measured as diffusivities, which we multiplied by our own heat capacities. For 19 oxide and nitride films the median was 0.8 too, but that range was 0.5 to 1.6, and it predicted the changes between one laboratory's films no better than assuming none. In–Zn and In–Ga–Zn oxides read 0.45 to 0.75, and no oxide of Hf or Zr could be checked. Other temperatures are nearly unchecked, and the cold values can be much lower still, as Si₃N₄'s was at 100 K.", "numerical_tests": "In tests on three to fourteen oxide cells each, other k-points, a higher cutoff or HSE06 moved the value at 300 K by under 2%. Twice the atoms moved Al₂O₃'s by 2%, and SiO₂'s by −1 ± 8%. VASP's force constants, with our own sum, agreed within 3% in two cells.", "cautions": ["Some of these results are doubtful; see the notes after them."], "at_300_k_w_per_m_k": 1.33, "its_standard_error_over_the_cells": 0.04, "by_cell_at_300_k_w_per_m_k": {"1": 1.4, "2": 1.36, "3": 1.13, "4": 1.44, "5": 1.31, "6": 1.33}, "thermal_diffusivity_at_300_k_mm2_per_s": 0.544, "by_temperature_w_per_m_k": {"100 K": 0.523, "150 K": 0.816, "200 K": 1.04, "250 K": 1.21, "300 K": 1.33, "400 K": 1.48, "500 K": 1.57, "600 K": 1.63}, "notes_on_the_results": {"cautions": ["In cell 2, halving or doubling the Gaussian changes the value at 100 K by 10%."]}}, "minimum_thermal_conductivity": {"method": "Cahill and Pohl's formula, for comparison, with the speeds of sound from Voigt's averages of VASP's r²SCAN+rVV10 elastic constants. For those a learned potential proposed how the ions follow a strain.", "known_error": "For about 75 oxides and nitrides, the value at 300 K was a median 1.0 times the measured one, and 0.7 to 1.6 for eight in ten. Such cells' Young's moduli average about a fifth under the measured ones, so the speeds are probably a tenth low.", "longitudinal_and_transverse_speeds_km_per_s": [7.51, 4.07], "at_300_k_w_per_m_k": 1.4, "at_high_temperature_w_per_m_k": 1.8}, "thermodynamics": {"method": "Our harmonic sums over the same r²SCAN+rVV10 modes of our DFT code, at constant volume.", "known_error": "They weren't checked against measurements. They leave out anharmonicity, expansion, the glass transition and the configurational entropy.", "heat_capacity_j_per_g_k": {"100 K": 0.224, "150 K": 0.39, "200 K": 0.535, "250 K": 0.653, "300 K": 0.747, "400 K": 0.876, "500 K": 0.955, "600 K": 1.01}, "vibrational_entropy_at_300_k_j_per_k_and_mole_of_atoms": 13.8, "zero_point_energy_mev_per_atom": 89.7}, "vibrations": {"method": "Our sums over the same harmonic r²SCAN+rVV10 modes and Allen–Feldman diffusivities of our DFT code, with the cells pooled. A participation ratio is 1 where all atoms share a mode's energy equally.", "known_error": "They weren't checked against measurements. In four cells of various glasses, VASP's wavenumbers agreed within about 5 cm⁻¹ (root mean square). So small a cell describes the lowest band poorly, and overstates a localised mode's participation ratio.", "columns": ["per cent of the modes", "their mean diffusivity in mm²/s", "per cent of the conductivity at 300 K", "their mean participation ratio at Γ", "per cent of the infrared intensity at Γ, by the Born charges of every cell"], "by_wavenumber_per_cm": {"0 to 100": [2.7, 1.222, 9.3, 0.32, 0.4], "100 to 200": [11.2, 0.72, 21.8, 0.46, 1.9], "200 to 300": [14.9, 0.604, 22.6, 0.49, 5.5], "300 to 400": [15.0, 0.54, 18.3, 0.49, 11.7], "400 to 500": [12.7, 0.478, 11.8, 0.46, 12.9], "500 to 600": [11.2, 0.398, 7.4, 0.42, 16.3], "600 to 700": [10.2, 0.305, 4.2, 0.35, 16.4], "700 to 800": [8.3, 0.275, 2.4, 0.27, 14.7], "800 to 900": [6.5, 0.254, 1.4, 0.19, 9.4], "900 to 1000": [4.6, 0.222, 0.7, 0.13, 5.6], "1000 to 1100": [1.8, 0.147, 0.1, 0.06, 2.8], "1100 to 1200": [0.8, 0.079, 0.0, 0.03, 2.2]}}, "dielectric_response": {"method": "Perturbation theory in r²SCAN+rVV10 by our DFT code, on a shifted 2×2×2 mesh, with the ions' part from the harmonic modes at Γ. One soft mode can dominate that part in a cell, so these are medians over every cell.", "known_error": "These weren't themselves checked against measurements. In 356 oxide cells both constants were a median 2% above those of a method in VASP, whose static constant erred by about 25% against measured oxides. That one was 1.6 to 1.8 times too high for five of nine films with much La or Zr, and only 0.4 to 0.6 of the four highest measured constants, those of Nb₂O₅, SrTa₂O₆, LaLuO₃ and a bismuth borate.", "electronic_dielectric_constant": 3.29, "static_dielectric_constant": 10.5, "mean_born_charges_e": {"Al": 2.91, "O": -1.97, "Si": 3.39, "Ti": 4.31}}, "run_times": ["r²SCAN+rVV10 relaxation, perturbation theory with a field and Allen–Feldman sums in our DFT code, 6 runs (101 to 104 atoms): 341 to 450 s each on 16 vCPUs (AMD EPYC)."]}